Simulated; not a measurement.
{"formula": "SrBiAuTe3", "space_group": "P2_1/m", "property": "refractive index and optical absorption", "method": {"name": "r²SCAN with spin–orbit coupling, by independent particles, with the shift that would give HSE06's gap without the coupling, and without excitons, local fields or phonons", "program": "dft", "known_error": "In our tests it missed 15 measured gaps of compounds of Tl, Pb or Bi by 0.4 eV on average, mostly too low, and eight refractive indices were 4% too high."}, "notes": ["Each transition is smeared by 0.1 eV, which limits how well an onset is placed.", "The remaining notes are on the crystal's structure and ground state.", "The ground state's two gaps alone don't show whether spin–orbit coupling has inverted the bands.", "Without spin–orbit coupling, the gap in r²SCAN+rVV10 of a compound of Pb, Bi or Po can be far wider than the real one, as it is in PbTe and Bi₂Te₃.", "With spin–orbit coupling a gap in r²SCAN+rVV10 is usually too narrow, unless the bands are inverted, so it needn't be nearer the real one than the gap without."], "caution": "Some of these results are doubtful; see the notes after them.", "structure": {"cell": {"a": 8.918, "b": 4.442, "c": 9.868, "beta": 100.74}, "sites": [["Sr", "2e", 0.1698, 0.25, 0.2656], ["Bi", "2e", 0.6646, 0.25, 0.1517], ["Au", "2e", 0.0693, 0.25, 0.5791], ["Te", "2e", 0.0993, 0.25, 0.8761], ["Te", "2e", 0.5815, 0.25, 0.8338], ["Te", "2e", 0.7414, 0.25, 0.476]], "relaxed_in": "r²SCAN+rVV10", "starting_structure": "a calculated one from the Alexandria database"}, "values": {"refractive_index_at_long_wavelengths": 3.93, "electronic_permittivity": 15.5, "refractive_index_at_589_nm": 4.02, "refractive_index_at_589_nm_by_polarisation": {"at 23° from c": 3.74, "along b": 4.01, "at 12° from a": 4.43}, "birefringence_at_long_wavelengths": 0.332, "birefringence_at_589_nm": 0.686, "abbe_number": null, "onset_of_direct_absorption_at_1_per_μm_eV": 0.8, "onset_above_band_gap_eV": 0.46, "onset_of_direct_absorption_at_10_per_μm_eV": 1.51, "direct_absorption_at_589_nm_per_μm": 40, "efficiency_of_an_ideal_solar_cell_0.5_μm_thick_by_direct_absorption_percent": 6.1}, "ground_state": {"method": "r²SCAN+rVV10", "program": "dft", "energy_above_hull_meV_per_atom": 73, "magnetic_order": "none"}, "notes_on_the_results": {"notes": ["Every transition is moved up by 0.28 eV, which without the coupling would make the least direct gap 1.17 eV, as in HSE06. The coupling narrows r²SCAN's least direct gap by 0.72 eV, to 0.17 eV, which the shift makes 0.45 eV. It narrows r²SCAN's band gap by 0.71 eV, and the same change turns the 1.05 eV in HSE06 into 0.34 eV.", "Direct absorption that is under 1 per μm, but can still matter in a thick piece, begins at the least direct gap of 0.45 eV.", "Some polarisation reaches 1 per μm at 0.51 eV, and at 0.96 eV all of them do, a spread of 0.45 eV. The first polarisation lies along b and the last at 21° from a, 90° apart. In between, the strongest absorption falls back to 1.2 per μm, at 0.76 eV.", "Up to 7 eV, the mean ε₂, smoothed by 0.1 eV, has peaks of 15 at 2.0 eV and 18 at 3.5 eV.", "Light of 589 nm lies above the direct gap, so the index there is the real part of a complex one, which we haven't tested and which can change fast with the wavelength. The mean index doesn't rise from 656 nm to 486, where it is 4.59 and 3.82, so it has no Abbe number.", "Sunlight (AM1.5G) offers 67.9 mA/cm² above the band gap of 0.34 eV, of which a film 500 nm thick on a mirror, with no reflection at its front, absorbs 60.1 by direct transitions. With only the radiative loss of a perfect absorber with that gap, a film's efficiency would be 6.1%. That is as uncertain as the absorption near the edge.", "Without the coupling, by the same functional and shift, absorption would reach 1 per μm at 1.60 eV, which is 0.55 eV above its band gap of 1.05 eV; the spread between polarisations would be 0.55 eV; at 589 nm the absorption would be 15 per μm and the index 4.75; a film's efficiency would be 22.2%.", "The shift exceeds the unshifted direct gap with the coupling, so the strength of the absorption near the edge is uncertain."]}, "run_times": {"this_property": ["r²SCAN single point, 2 runs (12 atoms): 13 s (30 k-points) and 25 s (100 k-points) on 4 vCPUs (AMD EPYC).", "r²SCAN single point with band energies, 3 runs (12 atoms, 72 k-points): from 11 s (bands at 22 k-points) to 27 s (bands at 125 k-points) on 16 vCPUs (AMD EPYC), summing to 50 s.", "HSE06 single point with band energies (12 atoms, 48 k-points, bands at 8 k-points): 28 s on 32 vCPUs (AMD EPYC).", "r²SCAN+SOC single point with band energies (12 atoms, 36 k-points, with a search for the band edges over many further k-points): 19 s on 16 vCPUs (AMD EPYC).", "r²SCAN+SOC ground state and band symmetries (12 atoms, 96 k-points): 4.0 min on 16 vCPUs (AMD EPYC).", "r²SCAN+SOC single point with independent-particle optics (12 atoms, 72 k-points, 576-point k-mesh for the optics, 338 bands): 8.8 min on 16 vCPUs (AMD EPYC).", "r²SCAN single point with independent-particle optics (12 atoms, 72 k-points, 576-point k-mesh for the optics, 169 bands): 67 s on 16 vCPUs (AMD EPYC).", "r²SCAN single point with independent-particle optics (12 atoms, 90 k-points, 45-point k-mesh for the optics, 169 bands, k·p interpolation between the k-points): 2.0 min on 4 vCPUs (AMD EPYC).", "Together these used 4.4 vCPU-hours."]}}